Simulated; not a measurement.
{"formula": "Li3Mg2RuO6", "space_group": "C2/m", "property": "electric field gradients and quadrupole couplings", "method": {"name": "r²SCAN", "program": "dft", "known_error": "In our tests on 74 crystals, none a known magnet or with a U, 83 quadrupole couplings lay typically 10% from the measured ones, but small ones can be far off, and in four salts with nearly degenerate d orbitals Fe's Mössbauer splittings were mostly 1.6 to 3 times too large."}, "notes": ["The gradients are for atoms at rest. Vzz is the tensor's principal value of largest size. A coupling is the size of eQVzz/h, for the isotope's tabulated quadrupole moment Q (Stone, IAEA, INDC(NDS)-0833, 2021). A site's number counts its element's sites in the structure's order.", "The gradients are those of the magnetic state, whose order, uneven filling of the orbitals or slight distortion can give a site a gradient or an asymmetry that the structure's symmetry forbids. Where it makes a site's atoms differ, the largest is given. An NQR line leaves out the hyperfine field of that order, which would split it.", "The remaining notes are on the crystal's structure and ground state.", "A non-collinear magnetic order, of which none was calculated, may be lower.", "r²SCAN can choose the wrong magnetic order, or give one to a crystal that really has none."], "caution": "The crystal's structure or ground state is in some doubt; see the notes after the results.", "values": {"sites": {"Li1": {"Vzz_1e21_V_per_m2": 0.118, "asymmetry": 0.17, "isotope": "7Li", "quadrupole_coupling_size_MHz": 0.114, "highest_NQR_line_MHz": 0.057}, "Li2": {"Vzz_1e21_V_per_m2": -0.06, "asymmetry": 0.71, "isotope": "7Li", "quadrupole_coupling_size_MHz": 0.058, "highest_NQR_line_MHz": 0.031}, "Mg": {"Vzz_1e21_V_per_m2": 0.31, "asymmetry": 0.26, "Vzz_axis": "at 61° to its shortest bond (to O)", "isotope": "25Mg", "quadrupole_coupling_size_MHz": 1.52, "highest_NQR_line_MHz": 0.449}, "Ru": {"Vzz_1e21_V_per_m2": 0.73, "asymmetry": 0.75, "isotope": "101Ru", "quadrupole_coupling_size_MHz": 8.12, "highest_NQR_line_MHz": 2.24}, "O1": {"Vzz_1e21_V_per_m2": 6.33, "asymmetry": 0.08, "isotope": "17O", "quadrupole_coupling_size_MHz": 3.92, "highest_NQR_line_MHz": 1.17}, "O2": {"Vzz_1e21_V_per_m2": 6.32, "asymmetry": 0.03, "isotope": "17O", "quadrupole_coupling_size_MHz": 3.91, "highest_NQR_line_MHz": 1.17}}}, "structure": {"cell": {"a": 5.128, "b": 8.882, "c": 5.101, "beta": 109.62}, "sites": [["Li", "2a", 0, 0, 0], ["Li", "4g", 0, 0.3383, 0], ["Mg", "4h", 0, 0.1669, 0.5], ["Ru", "2d", 0, 0.5, 0.5], ["O", "4i", 0.2585, 0, 0.7282], ["O", "8j", 0.2351, 0.3413, 0.7308]], "relaxed_in": "r²SCAN", "starting_structure": "a calculated one from the Alexandria database"}, "ground_state": {"method": "r²SCAN", "program": "dft", "energy_above_hull_meV_per_atom": 0, "magnetic_order": "antiferromagnetic"}, "notes_on_the_results": {"notes": ["The remaining notes are on the crystal's structure and ground state.", "Without a U, the gap in r²SCAN of a compound with moments on an open d shell can be several times too narrow.", "The ground state leaves out spin–orbit coupling, which is strong on Ru, and can change or remove the moments, and with them the order and any gap."]}, "run_times": {"this_property": ["r²SCAN single point with electric field gradients (24 atoms, 256 k-points, spin-polarised): 12 s on 16 vCPUs (AMD EPYC)."]}}